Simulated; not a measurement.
{"formula": "CaCu2F8", "space_group": "I422", "property": "magnetic ground state among collinear orders", "method": {"name": "r²SCAN", "program": "dft", "known_error": "On insulators without a U in our tests, it told rightly whether a magnet has a net moment or is an antiferromagnet in 124 of 135, missed measured ordered moments by 0.4 μB on average, and gave an order to 9 of 22 that really have none. Its competing phases and elements may have used any of our builds. Put on one zero, their energies agreed within 0.13 meV per atom in nine of ten, but about one magnetic run in fifty ended in another state."}, "notes": ["In our tests on oxides and fluorides of Cu or Ag that is beyond divalent, the gap in r²SCAN was typically 45 to 65% narrower than HSE06's, which may itself be too wide."], "values": {"magnetic_order": "none", "kind_of_order_is_decided_in_this_method": true, "net_moment_μB_per_formula_unit": 0.0}, "structure": {"cell": {"a": 5.328, "c": 10.213}, "sites": [["Ca", "2a", 0, 0, 0], ["Cu", "4d", 0, 0.5, 0.25], ["F", "16k", 0.1607, 0.327, 0.8698]], "relaxed_in": "r²SCAN", "starting_structure": "a calculated one from the Open Quantum Materials Database"}, "ground_state": {"method": "r²SCAN", "program": "dft", "energy_above_hull_meV_per_atom": 75}, "notes_on_the_results": {"notes": ["The crystal's relaxation began in space group P1 with 11 atoms in the primitive cell, and ended within 0.03 Å of the higher symmetry of space group I422.", "No moments survive from a start with parallel spins."]}}